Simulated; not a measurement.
{"formula": "Mg2Al2Te2S3", "space_group": "P-3m1", "property": "shifts of the vibrations at Γ with pressure", "method": {"name": "harmonic modes at Γ, from force constants by displacements in r²SCAN+rVV10, in cells with 2% less and more volume, with the shape and atoms relaxed", "program": "The DFT code, with our own scripts for the modes and their slopes", "known_error": "In our tests on 14 insulators without moments, half of 62 measured slopes, all under 10 cm⁻¹ per GPa, were met within 0.4, and nine in ten within 1.1."}, "notes": ["A Grüneisen parameter is −d ln ν/d ln V, and a slope is that times the frequency over the bulk modulus, both at zero pressure and 0 K.", "Under 50 cm⁻¹ neither a Grüneisen parameter nor a slope counts as a value, since a small error in the forces can change them much.", "In our tests, two codes' Grüneisen parameters differed by up to 0.15 for lines above 170 cm⁻¹, and mostly by up to 0.4 for those from 90 to 150, and none under 90 was compared. For a line near 90 cm⁻¹ that pressure softens fast, they were −5.9 and −4.4.", "Polar modes are taken at their transverse frequencies.", "The values leave out spin–orbit coupling.", "The remaining notes are on the crystal's structure and ground state.", "The gap in r²SCAN+rVV10 is typically 20 to 30% too narrow, by our tests.", "With spin–orbit coupling a gap in r²SCAN+rVV10 is usually too narrow, so it needn't be nearer the real one than the gap without."], "values": {"highest_mode_slope_cm-1_per_GPa": 7.3, "highest_mode_gruneisen_parameter": 0.44, "least_gruneisen_parameter_of_modes_from_50_cm-1": -0.8, "modes": [{"frequency_cm-1": 32, "symmetry": "Eg", "allowed_in": "Raman", "gruneisen_parameter": null, "slope_cm-1_per_GPa": null, "kinetic_energy_and_motion": "Te 81%, Al 16%"}, {"frequency_cm-1": 53, "symmetry": "Eu", "allowed_in": "infrared", "gruneisen_parameter": -0.8, "slope_cm-1_per_GPa": -1.3, "kinetic_energy_and_motion": "S 41%, Te 27%, Mg 27%"}, {"frequency_cm-1": 68, "symmetry": "A1g", "allowed_in": "Raman", "gruneisen_parameter": 3.1, "slope_cm-1_per_GPa": 6.1, "kinetic_energy_and_motion": "Te 78%"}, {"frequency_cm-1": 93, "symmetry": "Eg", "allowed_in": "Raman", "gruneisen_parameter": 0.6, "slope_cm-1_per_GPa": 1.7, "kinetic_energy_and_motion": "S 59%, Mg 38%"}, {"frequency_cm-1": 131, "symmetry": "Eu", "allowed_in": "infrared", "gruneisen_parameter": 2.5, "slope_cm-1_per_GPa": 9.7, "kinetic_energy_and_motion": "S 93%; stretches Mg–S"}, {"frequency_cm-1": 147, "symmetry": "A2u", "allowed_in": "infrared", "gruneisen_parameter": 0.5, "slope_cm-1_per_GPa": 2.2, "kinetic_energy_and_motion": "Te 34%, S 34%, Mg 32%"}, {"frequency_cm-1": 221, "symmetry": "Eu", "allowed_in": "infrared", "gruneisen_parameter": 1.4, "slope_cm-1_per_GPa": 9.0, "kinetic_energy_and_motion": "Mg 55%, S 44%; stretches Mg–S"}, {"frequency_cm-1": 226, "symmetry": "A1g", "allowed_in": "Raman", "gruneisen_parameter": 0.51, "slope_cm-1_per_GPa": 3.4, "kinetic_energy_and_motion": "S 40%, Mg 24%, Te 19%; shifts AlS groups"}, {"frequency_cm-1": 228, "symmetry": "Eg", "allowed_in": "Raman", "gruneisen_parameter": 1.27, "slope_cm-1_per_GPa": 8.4, "kinetic_energy_and_motion": "Mg 61%, S 38%; stretches Mg–S"}, {"frequency_cm-1": 270, "symmetry": "A2u", "allowed_in": "infrared", "gruneisen_parameter": 0.6, "slope_cm-1_per_GPa": 4.7, "kinetic_energy_and_motion": "S 72%, Al 20%"}, {"frequency_cm-1": 279, "symmetry": "Eu", "allowed_in": "infrared", "gruneisen_parameter": 0.47, "slope_cm-1_per_GPa": 3.8, "kinetic_energy_and_motion": "Al 83%, Te 16%; stretches Al–Te"}, {"frequency_cm-1": 279, "symmetry": "Eg", "allowed_in": "Raman", "gruneisen_parameter": 0.47, "slope_cm-1_per_GPa": 3.8, "kinetic_energy_and_motion": "Al 83%, Te 16%; stretches Al–Te"}, {"frequency_cm-1": 300, "symmetry": "A2u", "allowed_in": "infrared", "gruneisen_parameter": 0.38, "slope_cm-1_per_GPa": 3.4, "kinetic_energy_and_motion": "Mg 57%, S 38%; stretches Mg–S"}, {"frequency_cm-1": 330, "symmetry": "A1g", "allowed_in": "Raman", "gruneisen_parameter": 0.53, "slope_cm-1_per_GPa": 5.1, "kinetic_energy_and_motion": "Mg 74%; stretches Mg–S"}, {"frequency_cm-1": 545, "symmetry": "A2u", "allowed_in": "infrared", "gruneisen_parameter": 0.39, "slope_cm-1_per_GPa": 6.2, "kinetic_energy_and_motion": "Al 64%, S 35%; stretches Al–S"}, {"frequency_cm-1": 570, "symmetry": "A1g", "allowed_in": "Raman", "gruneisen_parameter": 0.44, "slope_cm-1_per_GPa": 7.3, "kinetic_energy_and_motion": "Al 61%, S 38%; stretches Al–S"}], "bulk_modulus_GPa": 34, "percent_change_of_axes_for_1_percent_of_volume": {"a": 0.22, "c": 0.56}}, "structure": {"cell": {"a": 3.939, "c": 16.065}, "sites": [["Mg", "2d", "1/3", "2/3", 0.0915], ["Al", "2d", "1/3", "2/3", 0.6945], ["Te", "2d", "1/3", "2/3", 0.3868], ["S", "1a", 0, 0, 0], ["S", "2d", "1/3", "2/3", 0.8296]], "relaxed_in": "r²SCAN+rVV10", "starting_structure": "a calculated one, made by putting other elements into a structure from the Materials Project or the Crystallography Open Database and relaxing it with the learned potential PET-OMat"}, "ground_state": {"method": "r²SCAN+rVV10", "program": "dft", "energy_above_hull_meV_per_atom": 34, "magnetic_order": "none"}, "notes_on_the_results": {"notes": ["A separate calculation of its harmonic spectrum, by frozen waves, found no imaginary mode at its own wavevectors."]}, "run_times": {"this_property": ["r²SCAN+rVV10 relaxation in a fixed cell, 3 runs (9 atoms, 225 k-points): from 16 s (5 steps) to 20 s (3 steps) on 4 vCPUs (Intel Xeon), summing to 55 s.", "r²SCAN+rVV10 relaxation in a fixed cell, 4 runs (9 atoms, 225 k-points): from 7 s (1 step) to 13 s (2 steps) on 16 vCPUs (AMD EPYC), summing to 40 s.", "r²SCAN+rVV10 finite-difference Γ-point phonons with their ground state, 3 runs (9 atoms, 72 k-points): 32 to 54 s each on 16 vCPUs (Intel Xeon), summing to 2.0 min.", "Together these used 46 vCPU-minutes."]}}